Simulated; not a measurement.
{"material": "AlN with In on 12.5% of the cation sites and La on 12.5% of the cation sites, stress-free", "wanted": "its permittivity, stiffness and piezoelectric constants", "series": ["AlN with 6 X on cation sites and 6 La on cation sites, in a cell of 48 formula units, stress-free: the element X changes", "AlN with 6 In on cation sites and 6 X on cation sites, in a cell of 48 formula units, stress-free: the element X changes", "AlN with n In on cation sites and n La on cation sites, in a cell of 48 formula units, stress-free: the number n changes"], "method": "Plane-wave PAW DFT in our DFT code, at 0 K, in a neutral periodic cell of 48 formula units, Al36In6La6N48, with a smooth cutoff centred at 570 eV (510 in HSE06). Structures were searched with the learned potential PET-MAD, and relaxed on the forces of r²SCAN+rVV10. The cations are in one fixed quasi-random arrangement. The cell's a and c are relaxed, and it keeps its hexagonal shape. Values in r²SCAN, PBEsol, LDA and HSE06 are each relaxed again in that functional, on its own lattice. Gaps are between the last filled and the first empty level on four k-points that include Γ, after a search for lower electronic states. Optical permittivities and Born charges are by perturbation theory, on k-points that our DFT code refines. The ions' harmonic response, the stiffness and the Berry phases are by finite differences on the k-point (¼, ¼, ¼), and in HSE06 on those four points.", "definitions": "Permittivities are relative and at fixed strain, stiffnesses are at fixed field, and piezoelectric constants are the proper ones. All are those of one domain, with no part from moving walls, hopping defects or a change of phase. Axis 3 is c, from a cation to the anion that it bonds along c, and the tensors are averaged about it. d33f = e33/C33 and e31f = e31 − e33·C13/C33 are a clamped film's, kt² = e33²/(e33² + ε₀·ε33·C33), and the sound speed is the longitudinal one at open circuit. The effective polar frequency is that at which one vibration with all the Born charges' strength would give the ions' part of the permittivity. The shifts are means along axis 3, for a field or a strain along it, and linearity is tested only there. Coordinations are Hoppe's effective ones.", "known_errors": ["Mean errors of r²SCAN+rVV10 against measurements at room temperature, with marks that were set beforehand: undoped wurtzites' stiffness, 5% on 15 values (mark 10%); undoped wurtzites' piezoelectric constants, 17% on 6 values (mark 20%); undoped wurtzites' static permittivity, 8% on 5 values (mark 15%); AlScN's stiffness, 5% on 14 values (mark 10%) and 8% on 6 changes with doping (mark 50%); AlScN's piezoelectric constants e, 10% on 11 values (mark 20%) and 22% on 2 changes with doping (mark 50%); AlScN's piezoelectric constants d, 13% on 7 values (mark 30%); d33 in wurtzite alloys other than AlScN, 57% on 4 values (mark 30%), which misses; their gain in d33, 37% on 6 changes with doping (mark 50%); AlN alloys' coupling, 36% on 7 values (mark 30%) and 65% on 2 changes with doping (mark 50%), which misses; AlN alloys' sound speed, 6% on 5 values (mark 7%) and 20% on 3 changes with doping (mark 50%); AlN alloys' static permittivity, 19% on 8 values (mark 20%); wurtzites' optical permittivity, 12% on 11 values (mark 10%) and 37% on 5 changes with doping (mark 50%), which misses.", "For AlN and its alloys alone, the sizes were off by these amounts: static permittivity −35 to +15% (9 values); constants e −13 to +24% (14 values); constants d −22 to +28% (9 values); coupling −4 to +94% (7 values); stiffness −16 to +14% (19 values); optical permittivity −6 to −3% (3 values).", "Most alloys' measured values are films' or resonators', and laboratories differ by up to about half, so that error may not all be the method's. Strained films, GaN's piezoelectric constants and hosts other than AlN, GaN and ZnO weren't checked against measurements.", "Against denser k-meshes, in three alloys, the semilocal permittivities, stiffnesses and e33 moved by 0.2% at most, and the shears' e by under 2%.", "In 8 polar cells VASP, along our DFT code's patterns of shifts, differed on average by 12.6% in the ions' part of ε33, 1.2% in e33 and 0.3% in C33.", "In 12 nitride alloys, the standard deviation between two or three quasi-random arrangements was 0 to 8% in e33, 1 to 12% in d33f and 0 to 5% in ε33."], "phases": {"wurtzite": {"static_permittivity_33": {"r²SCAN+rVV10": 13.16, "r²SCAN": 13.23, "PBEsol": 14.01, "LDA": 13.67, "HSE06": 12.83}, "static_permittivity_11": {"r²SCAN+rVV10": 10.94, "r²SCAN": 10.96, "PBEsol": 11.63, "LDA": 11.41, "HSE06": 10.62}, "optical_permittivity_33": {"r²SCAN+rVV10": 5.38, "r²SCAN": 5.35, "PBEsol": 5.92, "LDA": 5.81, "HSE06": 5.12}, "optical_permittivity_11": {"r²SCAN+rVV10": 5.23, "r²SCAN": 5.2, "PBEsol": 5.74, "LDA": 5.64, "HSE06": 4.98}, "e33_C_per_m2": {"r²SCAN+rVV10": 1.55, "r²SCAN": 1.5, "PBEsol": 1.61, "LDA": 1.67, "HSE06": 1.52}, "e31_C_per_m2": {"r²SCAN+rVV10": -0.62, "r²SCAN": -0.59, "PBEsol": -0.65, "LDA": -0.68, "HSE06": -0.61}, "e15_C_per_m2": {"r²SCAN+rVV10": -0.53, "r²SCAN": -0.5, "PBEsol": -0.55, "LDA": -0.58, "HSE06": -0.5}, "d33_pm_per_V": {"r²SCAN+rVV10": 7.8, "r²SCAN": 7.5, "PBEsol": 9.0, "LDA": 8.9, "HSE06": 7.7}, "d31_pm_per_V": {"r²SCAN+rVV10": -3.5, "r²SCAN": -3.3, "PBEsol": -4.0, "LDA": -4.0, "HSE06": -3.4}, "d15_pm_per_V": {"r²SCAN+rVV10": -6.6, "r²SCAN": -6.2, "PBEsol": -7.4, "LDA": -7.6, "HSE06": -6.1}, "d33f_pm_per_V": {"r²SCAN+rVV10": 5.32, "r²SCAN": 5.17, "PBEsol": 5.9, "LDA": 5.85, "HSE06": 5.21}, "e31f_C_per_m2": {"r²SCAN+rVV10": -1.19, "r²SCAN": -1.13, "PBEsol": -1.26, "LDA": -1.32, "HSE06": -1.16}, "thickness_coupling_kt2_percent": {"r²SCAN+rVV10": 6.6, "r²SCAN": 6.2, "PBEsol": 7.1, "LDA": 7.5, "HSE06": 6.5}, "C33_GPa": {"r²SCAN+rVV10": 292, "r²SCAN": 290, "PBEsol": 272, "LDA": 286, "HSE06": 292}, "C11_GPa": {"r²SCAN+rVV10": 291, "r²SCAN": 289, "PBEsol": 272, "LDA": 285, "HSE06": 293}, "C12_GPa": {"r²SCAN+rVV10": 129, "r²SCAN": 125, "PBEsol": 123, "LDA": 131, "HSE06": 126}, "C13_GPa": {"r²SCAN+rVV10": 106, "r²SCAN": 104, "PBEsol": 104, "LDA": 110, "HSE06": 106}, "C44_GPa": {"r²SCAN+rVV10": 80, "r²SCAN": 81, "PBEsol": 74, "LDA": 76, "HSE06": 82}, "sound_speed_along_c_km_per_s": {"r²SCAN+rVV10": 8.28, "r²SCAN": 8.26, "PBEsol": 8.02, "LDA": 8.14, "HSE06": 8.27}, "gap_eV": {"r²SCAN+rVV10": 2.51, "r²SCAN": 2.53, "PBEsol": 2.02, "LDA": 2.14, "HSE06": 3.34}, "lattice_constants_A": {"r²SCAN+rVV10": [3.261, 5.212], "r²SCAN": [3.267, 5.222], "PBEsol": [3.265, 5.214], "LDA": [3.239, 5.174], "HSE06": [3.263, 5.208]}, "what_explains_them_in_r²SCAN+rVV10": {"c_over_a": 1.598, "mean_u": 0.3829, "least_and_most_buckling_of_a_column_A": [0.27, 0.75], "volume_per_cation_site_A3": 24.01, "density_g_per_cm3": 4.562, "by_element": {"Al": {"coordination": 4.0, "bond_A": 1.914, "bader_charge_e": 2.49, "born_charge_11_33_e": [2.61, 2.73], "shift_against_N_pm_per_MV_per_cm": 0.29, "shift_against_N_pm_per_percent_of_strain": 0.8}, "La": {"coordination": 3.9, "bond_A": 2.33, "bader_charge_e": 1.8, "born_charge_11_33_e": [3.83, 3.82], "shift_against_N_pm_per_MV_per_cm": 0.45, "shift_against_N_pm_per_percent_of_strain": 2.04}, "In": {"coordination": 4.0, "bond_A": 2.149, "bader_charge_e": 1.54, "born_charge_11_33_e": [2.73, 3.08], "shift_against_N_pm_per_MV_per_cm": 0.48, "shift_against_N_pm_per_percent_of_strain": 1.66}, "N": {"coordination": 3.5, "bond_A": 1.936, "bader_charge_e": -2.28, "born_charge_11_33_e": [-2.77, -2.91]}}, "largest_shear_stress_that_the_held_shape_leaves_GPa": 1.1, "effective_polar_frequency_11_33_per_cm": [525, 471], "ions'_part_of_the_permittivity_33": {"linear": 7.79, "between fields of ±1 MV/cm": 7.78}, "with_the_ions_clamped": {"e33_C_per_m2": -0.62, "C33_GPa": 389}, "ions'_part_of_e33_C_per_m2": {"linear": 2.17, "between strains of ±0.5%": 2.17}}}}, "changes": {"from": "AlN, stress-free", "the wurtzite phase's static permittivity along c": {"r²SCAN+rVV10": 4.01, "r²SCAN": 4.06, "PBEsol": 4.22, "LDA": 4.14, "HSE06": 3.68, "methods_agree_on_the_sign": "yes"}, "the wurtzite phase's e33, in C/m²": {"r²SCAN+rVV10": 0.04, "r²SCAN": 0.04, "PBEsol": 0.02, "LDA": 0.03, "HSE06": -0.01, "methods_agree_on_the_sign": "too close to tell"}, "the wurtzite phase's d33 with its plane clamped, in pm/V": {"r²SCAN+rVV10": 1.4, "r²SCAN": 1.36, "PBEsol": 1.42, "LDA": 1.42, "HSE06": 1.19, "methods_agree_on_the_sign": "yes"}, "the wurtzite phase's thickness coupling kt², in %": {"r²SCAN+rVV10": -0.2, "r²SCAN": -0.2, "PBEsol": -0.5, "LDA": -0.4, "HSE06": -0.6, "methods_agree_on_the_sign": "yes"}, "the wurtzite phase's C33, in GPa": {"r²SCAN+rVV10": -92, "r²SCAN": -94, "PBEsol": -82, "LDA": -85, "HSE06": -89, "methods_agree_on_the_sign": "yes"}}, "r²SCAN+rVV10_structure_of_the_wurtzite_phase": {"cell_A": [[9.784, 0.0, 0.0], [0.0, 11.298, 0.0], [0.0, 0.0, 10.425]], "fractional_positions": {"Al": "0.9993 0.0113 0.9938; 0.1562 0.2523 0.0009; 0.9957 0.1569 0.2451; 0.1628 0.4069 0.2358; 0.9891 0.0039 0.5010; 0.1430 0.2513 0.4928; 0.9946 0.1689 0.7480; 0.1515 0.4130 0.7581; 0.9969 0.4987 0.9907; 0.0090 0.6749 0.2597; 0.1604 0.9278 0.2663; 0.9884 0.4969 0.5070; 0.1554 0.7624 0.5075; 0.9862 0.6631 0.7419; 0.1562 0.9260 0.7437; 0.3243 0.1733 0.2653; 0.5050 0.3996 0.2590; 0.5133 0.2455 0.4796; 0.3320 0.4905 0.9981; 0.5019 0.7535 0.9916; 0.5039 0.9276 0.2571; 0.5074 0.7581 0.5189; 0.5067 0.9179 0.7472; 0.8400 0.2416 0.9877; 0.6769 0.1504 0.2665; 0.6780 0.9938 0.5001; 0.8335 0.2487 0.5099; 0.6788 0.1584 0.7351; 0.8378 0.4156 0.7498; 0.6639 0.5058 0.9883; 0.8341 0.7473 0.9876; 0.8489 0.9172 0.2489; 0.6755 0.5023 0.5172; 0.8325 0.7506 0.5097; 0.6754 0.6727 0.7529; 0.8395 0.9168 0.7456", "La": "0.1367 0.7580 0.0017; 0.5211 0.2548 0.0177; 0.3407 0.6605 0.2477; 0.3195 0.4926 0.4962; 0.8448 0.4078 0.2471; 0.6741 0.6743 0.2452", "In": "0.3317 0.0052 0.0072; 0.3351 0.0011 0.4946; 0.3271 0.1692 0.7398; 0.5068 0.4109 0.7414; 0.3291 0.6735 0.7527; 0.6793 0.9906 0.0003", "N": "0.0053 0.0008 0.1844; 0.1534 0.2433 0.1874; 0.9881 0.1633 0.4334; 0.1184 0.4042 0.4150; 0.9936 0.0084 0.6843; 0.1423 0.2596 0.6784; 0.0015 0.1709 0.9336; 0.1582 0.4141 0.9414; 0.0366 0.5267 0.1700; 0.1568 0.7704 0.2289; 0.9928 0.6626 0.4464; 0.1430 0.9216 0.4466; 0.0002 0.4997 0.6899; 0.1389 0.7617 0.6969; 0.9628 0.6443 0.9166; 0.1525 0.9453 0.9208; 0.3307 0.0080 0.2222; 0.5071 0.2315 0.2467; 0.3207 0.1920 0.4466; 0.5341 0.4117 0.4385; 0.3337 0.9821 0.6977; 0.5198 0.2348 0.6681; 0.3157 0.1835 0.9444; 0.5005 0.4397 0.9362; 0.3387 0.4505 0.1841; 0.5000 0.7875 0.1669; 0.3318 0.7011 0.4797; 0.5221 0.9113 0.4387; 0.3111 0.4891 0.7107; 0.5187 0.7573 0.6993; 0.3461 0.6567 0.9681; 0.4997 0.9091 0.9259; 0.6758 0.9930 0.2086; 0.8279 0.2155 0.1726; 0.6818 0.1574 0.4481; 0.8286 0.4143 0.4720; 0.6738 0.9940 0.6853; 0.8361 0.2512 0.6909; 0.6975 0.1583 0.9121; 0.8309 0.4099 0.9449; 0.6393 0.4813 0.1665; 0.8714 0.7631 0.1697; 0.6660 0.6664 0.4715; 0.8374 0.9098 0.4376; 0.6868 0.5114 0.6990; 0.8335 0.7552 0.6902; 0.6675 0.6725 0.9444; 0.8596 0.9058 0.9289"}}, "run_times": ["one phase's search with PET-MAD, and its r²SCAN+rVV10 relaxations in our DFT code, 2 runs (96 atoms): 110 to 177 s each on 8 vCPUs (AMD EPYC, Intel Xeon).", "r²SCAN+rVV10 relaxations and responses to fields and strains, for 1 phase, in our DFT code (96 atoms): 71 s on one H100.", "the phases relaxed again in r²SCAN, in our DFT code, with steps from PET-MAD (96 atoms): 47 s on 8 vCPUs (AMD EPYC).", "r²SCAN relaxations and responses to fields and strains, for 1 phase, in our DFT code (96 atoms): 1,139 s on 16 vCPUs (Intel Xeon).", "the phases relaxed again in PBEsol, in our DFT code, with steps from PET-MAD (96 atoms): 83 s on 8 vCPUs (Intel Xeon).", "PBEsol relaxations and responses to fields and strains, for 1 phase, in our DFT code (96 atoms): 672 s on 16 vCPUs (Intel Xeon).", "the phases relaxed again in LDA, in our DFT code, with steps from PET-MAD (96 atoms): 57 s on 8 vCPUs (AMD EPYC).", "LDA relaxations and responses to fields and strains, for 1 phase, in our DFT code (96 atoms): 439 s on 16 vCPUs (AMD EPYC).", "HSE06 relaxations and responses to fields and strains, for 1 phase, in our DFT code (96 atoms): 166 s on one H100."]}